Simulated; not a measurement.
{"formula": "Sr3Ir2Sb3", "space_group": "Cmcm", "property": "plasma frequency and Fermi velocity", "method": {"name": "r²SCAN+rVV10", "program": "The DFT code and BoltzTraP2 26.3.1", "known_error": "In our tests on 28 metals, its plasma frequencies missed the measured ones by 13% in the median and were mostly too high, most of all in the magnets Fe and FeSn, at 1.7 and 2.6 times the measured."}, "notes": ["BoltzTraP2 interpolated the bands from 620 irreducible k-points. The sums over the Fermi surface are at 300 K, without spin–orbit coupling. The plasma frequency is Drude's, unscreened. All electrons are taken to have one mean free path λ, which isn't calculated. Correlations that make electrons heavier are left out."], "structure": {"cell": {"a": 4.619, "b": 11.652, "c": 15.614}, "sites": [["Sr", "4c", 0, 0.1385, 0.25], ["Sr", "8f", 0, 0.4259, 0.1088], ["Ir", "8f", 0, 0.2894, 0.6022], ["Sb", "4c", 0, 0.8354, 0.25], ["Sb", "8f", 0, 0.1476, 0.0361]], "relaxed_in": "r²SCAN+rVV10", "starting_structure": "a calculated one from the Alexandria database"}, "values": {"plasma_frequency_eV": 2.94, "rms_fermi_velocity_1e5_m_per_s": 3.98, "resistivity_times_mean_free_path_1e-16_ohm_m2": 25.6, "lowest_plasma_frequency_eV": 1.85, "highest_plasma_frequency_eV": 4.08, "resistivity_times_mean_free_path_along_best_axis_1e-16_ohm_m2": 15.0, "resistivity_times_mean_free_path_along_worst_axis_1e-16_ohm_m2": 49.3}, "ground_state": {"method": "r²SCAN+rVV10", "program": "dft", "energy_above_hull_meV_per_atom": 87, "magnetic_order": "none"}, "notes_on_the_results": {"notes": ["The plasma frequency is 4.08 eV along a, 2.41 along c and 1.85 along b, with a root mean square of 2.94. On their own k-mesh, these sums have 0.55 states per eV and atom at the Fermi level.", "The resistivity times λ is 15.0 × 10⁻¹⁶ Ω m² along a, 33.2 along c and 49.3 along b, with a harmonic mean of 25.6."]}, "run_times": {"this_property": ["r²SCAN+rVV10 single point with band energies, 7 runs (16 atoms, 120 k-points): from 32 s (bands at 42 k-points) to 97 s (bands at 320 k-points) on 16 vCPUs, summing to 5.3 min.", "BoltzTraP2, band interpolation and Boltzmann transport, 4 runs (16 atoms): from 2 s (9 bands, 42 irreducible k-points) to 5 s (10 bands, 620 irreducible k-points) on 4 vCPUs (AMD EPYC), summing to 13 s.", "Together these used 86 vCPU-minutes."]}}